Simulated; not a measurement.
{"formula": "Ba11Os4O24", "space_group": "I4_1/a", "property": "refractive index and optical absorption", "method": {"name": "r²SCAN by independent particles, moved to HSE06's gap, without excitons, local fields, phonons or spin–orbit coupling", "program": "dft", "known_error": "We have no test on magnets, and in our tests on 54 other crystals with direct gaps over 1.2 eV, it missed the refractive index measured below the gap by 3% on average."}, "notes": ["Spin–orbit coupling, which is left out, may change the gap and this spectrum.", "The onsets share the error of HSE06's gap. In our one test on a magnet of a 4d or 5d metal HSE06's gap was about 2 eV wider than the measured one, and in 44 magnetic insulators of 3d metals it missed by 0.7 eV on average.", "The remaining notes are on the crystal's structure and ground state.", "The magnetic orders were compared without spin–orbit coupling, which is strong on Os, and can change which is lowest.", "r²SCAN can choose the wrong magnetic order, or give one to a crystal that really has none."], "caution": "Some of these results are doubtful; see the notes after them.", "values": {"refractive_index_at_long_wavelengths": 2.4, "electronic_permittivity": 5.74, "refractive_index_at_589_nm": 2.34, "refractive_index_at_589_nm_by_polarisation": {"across c": 2.35, "along c": 2.31}, "birefringence_at_long_wavelengths": 0.051, "birefringence_at_589_nm": 0.206, "abbe_number": null, "onset_of_direct_absorption_at_1_per_μm_eV": 1.35, "onset_above_band_gap_eV": 0.03, "onset_of_direct_absorption_at_10_per_μm_eV": 1.48, "direct_absorption_at_589_nm_per_μm": 3.6, "efficiency_of_an_ideal_solar_cell_0.5_μm_thick_by_direct_absorption_percent": 29.6}, "structure": {"origin_choice": 2, "cell": {"a": 12.273, "c": 16.675}, "sites": [["Ba", "4a", 0, 0.25, 0.125], ["Ba", "8e", 0, 0.25, 0.3599], ["Ba", "16f", 0.0264, 0.0398, 0.7208], ["Ba", "16f", 0.2081, 0.0123, 0.1356], ["Os", "8c", 0, 0, 0], ["Os", "8d", 0, 0, 0.5], ["O", "16f", 0.0117, 0.489, 0.1137], ["O", "16f", 0.0696, 0.4244, 0.5812], ["O", "16f", 0.0972, 0.1179, 0.4801], ["O", "16f", 0.0973, 0.4363, 0.4238], ["O", "16f", 0.1143, 0.3844, 0.9886], ["O", "16f", 0.111, 0.1087, 0.0024]], "relaxed_in": "r²SCAN", "starting_structure": "a calculated one from the Materials Project"}, "ground_state": {"method": "r²SCAN", "program": "dft", "energy_above_hull_meV_per_atom": 0, "magnetic_order": "antiferromagnetic", "kind_of_order_is_decided_in_this_method": false}, "notes_on_the_results": {"notes": ["Every transition is moved up by 1.07 eV, which makes the least direct gap 1.34 eV, as in HSE06. That is also its band gap, to within 0.02 eV.", "The transition across r²SCAN's least direct gap, at Γ, is forbidden or nearly so: its Kane energy 2|p|²/m is under 0.01 eV. The first transition at that point whose mean Kane energy is 1 eV or more lies 2.55 eV higher.", "The polarisations' onsets lie close together: their spread, from where one reaches 1 per μm to where all do, is 0.03 eV.", "Up to 8 eV, the mean ε₂, smoothed by 0.1 eV, has peaks of 4.6 at 1.6 eV, 0.94 at 2.4 eV and 8.0 at 4.3 eV.", "Light of 589 nm lies above the direct gap, so the index there is the real part of a complex one, which we haven't tested and which can change fast with the wavelength. The mean index rises by 0.3204 from 656 to 486 nm, for an Abbe number of 4.2, which doesn't count, since the crystal absorbs at or near those wavelengths.", "Sunlight (AM1.5G) offers 35.3 mA/cm² above the band gap of 1.33 eV, of which a film 500 nm thick on a mirror, with no reflection at its front, absorbs 31.3. With only the radiative loss of a perfect absorber with that gap, a film's efficiency would be 29.6%. That is as uncertain as the absorption near the edge.", "The shift exceeds the gap that it corrects, so the strength of the absorption near the edge is uncertain. Where that absorption is strong, the index is uncertain too, even at long wavelengths. In a magnet one shift for all transitions is crude, and those within an ion's own shell, which colour many such crystals, are missing. If p, d or f levels of Os form a band edge, spin–orbit coupling mixes them, which can brighten a weak or forbidden transition, though not one that parity forbids.", "The order of its spins splits polarisations that the given structure makes alike, so the spread of the onsets is unsure, and the birefringence may owe something to that order.", "HSE06 can hold up moments and open a false gap in a compound of a 4d or 5d metal that is really a metal, as many ruthenates and molybdates are.", "The remaining notes are on the crystal's structure and ground state.", "The magnetic order is undecided, since the lowest states are too close to rank with confidence.", "The gap depends on the order: in r²SCAN and on the same k-points, another state, with a net moment of 1.0 μB per formula unit, has a gap that is 0.05 eV narrower.", "The ground state's band edges weren't searched for again with spin–orbit coupling, so its gap with that may be too wide.", "Without a U, the gap in r²SCAN of a compound with moments on an open d shell can be several times too narrow."]}, "run_times": {"this_property": ["HSE06 single point with band energies (78 atoms, 4 k-points, bands at 2 k-points, spin-polarised): 2.9 min on 32 vCPUs (Intel Xeon).", "r²SCAN single point with independent-particle optics (78 atoms, 3×3×3 k-mesh, 723 bands, k·p interpolation between the k-points, spin-polarised): 12 min on 16 vCPUs (Intel Xeon).", "r²SCAN single point with independent-particle optics (78 atoms, 3×3×3 k-mesh, 1 k-point for the optics, 240 empty bands, spin-polarised): 8.2 min on 16 vCPUs (AMD EPYC).", "Together these used 6.9 vCPU-hours."]}}